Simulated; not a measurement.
{"formula": "CrIrO4", "space_group": "I4_1md", "property": "band gap", "method": {"name": "HSE06, without phonons or spin–orbit coupling", "program": "dft", "known_error": "In our tests on 44 magnetic insulators of 3d metals, HSE06 missed the measured gap, mostly an edge of absorption, by 0.7 eV on average, and was usually too wide."}, "notes": ["Whether the gap is direct is judged in the zone of the magnetic cell, which is twice as large as the crystal's primitive cell and folds its bands.", "HSE06 with spin–orbit coupling isn't set up here for magnets.", "Spin–orbit coupling, which is left out, may change this gap.", "An atomic sphere holds only a third to three quarters of a 4d or 5d ion's spin.", "The remaining notes are on the crystal's structure and ground state.", "A non-collinear magnetic order, of which none was calculated, may be lower.", "The magnetic orders were compared without spin–orbit coupling, which is strong on Ir, and can change which is lowest.", "r²SCAN+U can choose the wrong magnetic order, or give one to a crystal that really has none."], "caution": "Some of these results are doubtful; see the notes after them.", "values": {"band_gap_eV": 0.48, "gap_type": "indirect", "least_direct_gap_eV": 0.89, "band_gap_with_spin_orbit_eV": null, "sizes_of_the_largest_moments_within_atomic_spheres_μB": {"Cr": 2.28, "Ir": 0.67, "O": 0.27}}, "structure": {"cell": {"a": 6.331, "c": 6.099}, "sites": [["Cr", "4a", 0, 0, 0], ["Ir", "4a", 0, 0, 0.4921], ["O", "8b", 0, 0.1956, 0.2426], ["O", "8b", 0, 0.1952, 0.7468]], "relaxed_in": "r²SCAN+U (U = 1 eV on Cr)", "starting_structure": "a calculated one from the Alexandria database"}, "ground_state": {"method": "r²SCAN+U", "program": "dft", "energy_above_hull_meV_per_atom": 0, "band_gap_eV": 0.0, "band_gap_with_spin_orbit_eV": 0.0, "magnetic_order": "antiferromagnetic"}, "notes_on_the_results": {"notes": ["HSE06 can hold up moments and open a false gap in a compound of a 4d or 5d metal that is really a metal, as many ruthenates and molybdates are.", "The remaining notes are on the crystal's structure and ground state.", "The crystal comes out as a metal with its U, which suits insulators: a U favours moments, and an order of charges or orbitals that would open a gap can be missed.", "Spin–orbit coupling takes the ground state's density of states at the Fermi level from 0.33 to 0.41 per eV per atom."]}, "run_times": {"this_property": ["HSE06 single point with band energies, 3 runs (24 atoms, 75 k-points, spin-polarised): from 2.5 min (bands at 5 k-points) to 2.6 min (bands at 10 k-points) on 16 vCPUs (AMD EPYC), summing to 7.8 min.", "PBEsol+U single point, 6 runs (24 atoms, 16 k-points, spin-polarised): 12 to 20 s each on 4 vCPUs (AMD EPYC), summing to 96 s.", "PBEsol+U search for the lowest filling of the orbitals (24 atoms, 16 k-points, spin-polarised, light settings): 95 s on 4 vCPUs (AMD EPYC).", "Together these used 2.3 vCPU-hours."]}}